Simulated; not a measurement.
{"formula": "ScRu4Sn6", "space_group": "I-42m", "property": "electric field gradients and quadrupole couplings", "method": {"name": "r²SCAN", "program": "dft", "known_error": "In our tests on 74 crystals, 83 quadrupole couplings of various elements lay typically 10% from the measured ones, and within 25% four times in five, though small ones can be far off."}, "notes": ["The gradients are for atoms at rest. Vzz is the tensor's principal value of largest size. A coupling is the size of eQVzz/h, for the isotope's tabulated quadrupole moment Q (Stone, IAEA, INDC(NDS)-0833, 2021). A site's number counts its element's sites in the structure's order.", "Spin–orbit coupling is left out, which can move the gradients at and beside Sn. In our tests it moved some heavy elements' by next to nothing, and Bi's in Bi₂Se₃ by over half."], "caution": "Some of these results are doubtful; see the notes after them.", "structure": {"cell": {"a": 6.817, "c": 9.796}, "sites": [["Sc", "2a", 0, 0, 0], ["Ru", "8i", 0.1775, 0.1775, 0.4248], ["Sn", "4c", 0, 0.5, 0], ["Sn", "8i", 0.1695, 0.1695, 0.7098]], "relaxed_in": "r²SCAN", "starting_structure": "a calculated one from the Alexandria database"}, "values": {"sites": {"Sc": {"Vzz_1e21_V_per_m2": 3.98, "asymmetry": 0.0, "Vzz_axis": "along c", "isotope": "45Sc", "quadrupole_coupling_size_MHz": 21.2, "highest_NQR_line_MHz": 4.54}, "Ru": {"Vzz_1e21_V_per_m2": 6.41, "asymmetry": 0.4, "isotope": "101Ru", "quadrupole_coupling_size_MHz": 71.3, "highest_NQR_line_MHz": 20.8}, "Sn1": {"Vzz_1e21_V_per_m2": 24.1, "asymmetry": 0.99}, "Sn2": {"Vzz_1e21_V_per_m2": -27.3, "asymmetry": 0.07}}}, "ground_state": {"method": "r²SCAN", "program": "dft", "energy_above_hull_meV_per_atom": 58, "magnetic_order": "none"}, "notes_on_the_results": {"notes": ["At Ru, Sn1 and Sn2, a coarser mesh of k-points may change the gradient by up to a quarter, or by 0.04 × 10²¹ V/m² where it is small.", "Where the asymmetry is near 1, Vzz's sign and axis say little."]}, "run_times": {"this_property": ["r²SCAN single point with electric field gradients (11 atoms, 800 k-points): 12 s on 16 vCPUs (Intel Xeon).", "r²SCAN single point with electric field gradients (11 atoms, 400 k-points): 27 s on 4 vCPUs (AMD EPYC).", "Together these used 5.0 vCPU-minutes."]}}